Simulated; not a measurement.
{"series": "Guests making the same hops into vacancies of amorphous Ta₇₅Si₂₅, in which only the guest changes", "guest": "Na", "host": "amorphous Ta₇₅Si₂₅", "what": "One Na atom on a site of Ta, hopping into a vacancy of that site's element beside it. A real glass needn't diffuse by vacancies, which can close up, above all when it's warm.", "method": "Plane-wave PAW DFT in our DFT code, in neutral cells at the host's own lattice, with a Gaussian smearing of 0.1 eV and no vibrational terms. r²SCAN relaxed the atoms to about 0.025 eV/Å, and ran climbing-image elastic bands to 0.06, at the one k-point (¼, ¼, ¼) and without the program's default test that a top has only one unstable direction. Its energies are single points with a search for lower electronic states, on a shifted 2×2×2 mesh, with a smooth cutoff centred on 510 eV, and are extrapolated to no smearing. PBEsol and RPBE have the same structures, scaled to the host's volume in that functional, with no relaxation or search of their own, so a very low barrier can come out negative. They start from r²SCAN's state, or for a foreign guest from V to Ni afresh, with a moment on it.", "search": "The learned potential PET-MAD-S 1.6 tried 24 random vacancies, each with up to three of its nearest like atoms. 19 stayed open at both ends of a hop with a barrier, and each took its easiest such hop. r²SCAN ran 12 of them for the host's own atom, and these are among those that it confirmed. So they aren't a fair sample of all its sites, and probably favour that atom over a guest. A guest starts from that atom's band. The potential also relaxed three bowed paths for it, and r²SCAN ran the lowest that went another way, if that was about as low. Other neighbours' hops, and the vacancy's way back round the guest, weren't tried.", "definitions": "The substitution energy is that of exchanging a host atom for the guest, with both elements as reservoirs. It and the binding count from any lower state to which the host relaxed once its atom was put back (host_settled_by_eV). A vacancy's formation energy is against its own element too. The binding is positive where the guest makes the vacancy cheaper to form. The barrier is the path's top over its start. The activation over the host's own atom is the guest's barrier, less that atom's on the same hop and less the binding. An element's reference is its crystal, relaxed in each functional: body-centred cubic Na; body-centred cubic Ta. A rate is (kT/h) exp(−barrier/kT), with that prefactor assumed, for a guest that is already at the start. It ignores the hop back, and so is no rate of diffusion. Neighbours lie within 0.45 Å of the sum of the two covalent radii. Charges and volumes are Bader's, and are null where the program warned of unstable basins at or beside the guest, and for Be, whose charges proved erratic. Moments are Hirshfeld's, and in a host that is otherwise no magnet a small one on the cell alone may be an artefact. atoms_near lists those within 3.6 Å of the guest, by their x, y and z from it in Å. band is at the one k-point, and gives each image's distance of the guest from its start in Å, and its energy in eV. Of the other bands, an unfinished one was usually stopped as too high, so its top is no saddle, and one to no well ends under 0.05 eV below its top. band's_warnings are the program's own codes. estimated_change_at_a_relaxed_volume_eV comes from the pressures and the bulk modulus, and isn't included in any value.", "lab_check": "This sort of host hasn't been checked. In metallic glasses, changes between guests in the main method's mean activation over the host's own atom missed those in measured activation energies of diffusion by 105% of their size.", "known_errors": "Sites differ, and one guest's barriers in one host scatter by a median 60% of their mean. A missed path leaves a barrier too high. Twice as many bowed paths from another seed moved 48 barriers by a mean of 0.000 eV (0.0% of their mean size). Going from the one k-point to the mesh moved 1309 barriers of voids and vacancies by a mean of 0.05 eV (5% of their mean size), and a 3×3×3 mesh then moved 16 voids' barriers by a mean of 0.02 eV (1% of their mean size). VASP's r²SCAN, on the same structures, differed from 23 barriers by a mean of 0.005 eV (0.5% of their mean size). The test of a top's order left 13 voids' barriers unchanged, 12 of them in metallic glasses. Three more, in trial cells of nitrides, gave no comparison, as the repeat found a lower start. No larger cell was tried.", "the_host": {"cells": "3 periodic cells with no surface, chosen from four or five for a low energy and no strong Bragg peak, though so small a cell can be partly ordered or demixed. Learned potentials quenched them from the melt (NEP89, under 1 GPa, at about 4 and 60 K/ps). The learned PET-MAD-S 1.6 annealed each briefly and kept whichever of 770 or more local disturbances, swaps of unlike atoms among them, lowered it, and r²SCAN relaxed it to about zero stress. Such a glass can still settle further, and a deposited film can be more porous, less pure or crystalline.", "atoms_in_a_cell": {"Si": 25, "Ta": 75}, "in_r²SCAN_without_spin": {"density_g_cm3": 13.92, "one_cell's_rough_bulk_modulus_GPa": 210, "states_at_the_Fermi_level_per_eV_and_atom": 0.59, "mean_Bader_charges_e": {"Si": -1.31, "Ta": 0.44}}}, "over_the_hops": {"on_Ta_sites": {"substitution_energy_eV": {"count": 4, "mean": {"r²SCAN": 3.1, "PBEsol": 3.08, "RPBE": 3.09}, "r²SCAN's_range": [2.88, 3.29], "r²SCAN's_standard_error": 0.09, "methods'_agreement_beyond_0.05_eV": {"on_each_member's_sign": {"agree": 4, "disagree": 0}, "on_each_pair's_order": {"agree": 6, "disagree": 0}}}, "binding_to_the_vacancy_eV": {"count": 1, "mean": {"r²SCAN": 0.51, "PBEsol": 0.46, "RPBE": 0.48}, "methods'_agreement_beyond_0.05_eV": {"on_each_member's_sign": {"agree": 1, "disagree": 0}}}, "barrier_eV": {"count": 1, "mean": {"r²SCAN": 0.14, "PBEsol": 0.14, "RPBE": 0.12}, "methods'_agreement_beyond_0.05_eV": {"on_each_member's_sign": {"agree": 1, "disagree": 0}}}, "activation_over_the_host's_own_atom_eV": {"count": 1, "mean": {"r²SCAN": -1.2, "PBEsol": -1.08, "RPBE": -1.14}, "methods'_agreement_beyond_0.05_eV": {"on_each_member's_sign": {"agree": 1, "disagree": 0}}}}}, "hops": [{"hop": 1, "cell": 1, "between_sites_of": "Ta", "no_barrier": "From both sites the guest relaxed to within 1 Å of one place, so it makes no hop between them.", "no_binding": "The guest's places with and without the vacancy are 1.9 Å apart, so the difference between two sites would count as binding.", "doubts": ["At the start, the guest lies over 1 Å from its place in the hop of the host's own atom."], "substitution_energy_eV": {"r²SCAN": 2.88, "PBEsol": 2.89, "RPBE": 2.91}, "barrier_of_the_host's_own_atom_eV": {"r²SCAN": 0.08, "PBEsol": 0.02, "RPBE": 0.08}, "vacancy's_formation_energy_with_no_guest_eV": {"r²SCAN": 2.82, "PBEsol": 2.83, "RPBE": 2.61}, "in_r²SCAN": {"with_no_vacancy": {"distance_from_the_site_Å": 0.4, "neighbours": {"Si": {"count": 2, "shortest_Å": 2.72, "mean_Å": 2.73}, "Ta": {"count": 10, "shortest_Å": 2.77, "mean_Å": 3.02}}, "charge_e": 0.7, "volume_Å³": 6.8, "moment_μB": 0.0}, "at_the_start": {"neighbours": {"Si": {"count": 3, "shortest_Å": 2.62, "mean_Å": 2.8}, "Ta": {"count": 9, "shortest_Å": 2.92, "mean_Å": 3.26}}, "charge_e": 0.76, "volume_Å³": 7.9, "moment_μB": 0.0, "atoms_near": "Si 2.29 0.69 -1.07; Si -2.03 -0.09 -1.82; Ta -2.70 -0.82 0.74; Ta -0.50 0.12 2.93; Si 1.45 -1.49 2.21; Ta 0.30 2.02 -2.37; Ta -0.65 -2.72 1.58; Ta 1.51 2.82 0.65; Ta 2.91 0.45 1.49; Ta -1.78 -2.69 -0.95; Ta 2.67 -2.05 -0.15"}}}, {"hop": 2, "cell": 1, "between_sites_of": "Ta", "no_barrier": "From both sites the guest relaxed to within 1 Å of one place, so it makes no hop between them.", "no_binding": "The guest's places with and without the vacancy are 2.6 Å apart, so the difference between two sites would count as binding.", "doubts": ["At the start, the guest lies over 1 Å from its place in the hop of the host's own atom."], "substitution_energy_eV": {"r²SCAN": 3.19, "PBEsol": 3.14, "RPBE": 3.11}, "barrier_of_the_host's_own_atom_eV": {"r²SCAN": 0.61, "PBEsol": 0.51, "RPBE": 0.55}, "vacancy's_formation_energy_with_no_guest_eV": {"r²SCAN": 3.33, "PBEsol": 3.31, "RPBE": 3.03}, "in_r²SCAN": {"with_no_vacancy": {"distance_from_the_site_Å": 0.1, "neighbours": {"Si": {"count": 3, "shortest_Å": 2.51, "mean_Å": 2.59}, "Ta": {"count": 11, "shortest_Å": 2.83, "mean_Å": 3.2}}, "charge_e": 0.73, "volume_Å³": 6.8, "moment_μB": 0.0}, "at_the_start": {"neighbours": {"Si": {"count": 3, "shortest_Å": 2.57, "mean_Å": 2.78}, "Ta": {"count": 10, "shortest_Å": 2.83, "mean_Å": 3.17}}, "charge_e": 0.74, "volume_Å³": 7.3, "moment_μB": 0.0, "atoms_near": "Si -2.08 -1.46 0.34; Si -1.70 1.91 -1.14; Ta 1.83 1.41 1.64; Si 1.62 -2.35 -0.84; Ta 0.99 2.45 -1.52; Ta -0.87 2.65 1.31; Ta 2.74 0.11 -1.44; Ta -0.28 0.49 -3.06; Ta -0.99 -2.52 -1.56; Ta 0.19 -2.74 1.52; Ta 2.69 -1.15 1.18; Ta -3.24 0.92 0.62"}}}, {"hop": 3, "cell": 2, "between_sites_of": "Ta", "no_barrier": "From both sites the guest relaxed to within 1 Å of one place, so it makes no hop between them.", "no_binding": "The guest's places with and without the vacancy are 2.7 Å apart, so the difference between two sites would count as binding.", "doubts": ["At the start, the guest lies over 1 Å from its place in the hop of the host's own atom."], "substitution_energy_eV": {"r²SCAN": 3.29, "PBEsol": 3.28, "RPBE": 3.31}, "barrier_of_the_host's_own_atom_eV": {"r²SCAN": 0.41, "PBEsol": 0.32, "RPBE": 0.41}, "vacancy's_formation_energy_with_no_guest_eV": {"r²SCAN": 3.22, "PBEsol": 3.25, "RPBE": 3.02}, "in_r²SCAN": {"with_no_vacancy": {"distance_from_the_site_Å": 0.1, "neighbours": {"Si": {"count": 1, "shortest_Å": 2.44, "mean_Å": 2.44}, "Ta": {"count": 12, "shortest_Å": 2.54, "mean_Å": 3.05}}, "charge_e": 0.69, "volume_Å³": 6.5, "moment_μB": 0.0}, "at_the_start": {"neighbours": {"Si": {"count": 3, "shortest_Å": 2.73, "mean_Å": 2.84}, "Ta": {"count": 10, "shortest_Å": 2.74, "mean_Å": 3.13}}, "charge_e": 0.73, "volume_Å³": 7.3, "moment_μB": 0.0, "atoms_near": "Si -1.50 2.01 -1.07; Ta -0.14 0.11 -2.73; Si -2.38 -1.25 0.96; Ta -1.09 0.34 2.62; Si 1.27 -0.67 2.55; Ta 2.49 -1.54 0.54; Ta 2.01 1.61 1.50; Ta -0.20 -2.52 1.59; Ta 1.13 2.62 -1.47; Ta -1.71 -2.39 -1.35; Ta -0.68 3.09 1.16; Ta 3.13 0.52 -1.27; Ta -2.87 0.02 -1.97"}}}, {"hop": 4, "cell": 3, "between_sites_of": "Ta", "barrier_eV": {"r²SCAN": 0.14, "PBEsol": 0.14, "RPBE": 0.12}, "end_over_start_eV": {"r²SCAN": 0.04, "PBEsol": 0.03, "RPBE": 0.03}, "substitution_energy_eV": {"r²SCAN": 3.02, "PBEsol": 3.02, "RPBE": 3.02}, "binding_to_the_vacancy_eV": {"r²SCAN": 0.51, "PBEsol": 0.46, "RPBE": 0.48}, "activation_over_the_host's_own_atom_eV": {"r²SCAN": -1.2, "PBEsol": -1.08, "RPBE": -1.14}, "barrier_of_the_host's_own_atom_eV": {"r²SCAN": 0.83, "PBEsol": 0.76, "RPBE": 0.78}, "vacancy's_formation_energy_with_no_guest_eV": {"r²SCAN": 1.88, "PBEsol": 1.84, "RPBE": 1.73}, "log10_of_the_hop's_rate_per_s": {"100 °C": {"r²SCAN": 11.0, "PBEsol": 11.1, "RPBE": 11.2, "spread": 0.2}, "400 °C": {"r²SCAN": 12.1, "PBEsol": 12.1, "RPBE": 12.2, "spread": 0.1}}, "in_r²SCAN": {"with_no_vacancy": {"distance_from_the_site_Å": 0.1, "neighbours": {"Si": {"count": 4, "shortest_Å": 2.5, "mean_Å": 2.67}, "Ta": {"count": 10, "shortest_Å": 2.66, "mean_Å": 3.12}}, "charge_e": 0.72, "volume_Å³": 6.5, "moment_μB": 0.0}, "at_the_start": {"neighbours": {"Si": {"count": 4, "shortest_Å": 2.49, "mean_Å": 2.73}, "Ta": {"count": 9, "shortest_Å": 2.88, "mean_Å": 3.22}}, "charge_e": 0.74, "volume_Å³": 7.2, "moment_μB": 0.0, "atoms_near": "Si -0.11 -0.46 2.45; Si -0.20 -0.54 -2.45; Si 2.80 0.54 0.16; Ta -2.59 -0.26 1.23; Ta 2.16 -1.49 -1.37; Si -0.47 2.69 -1.35; Ta 1.20 2.74 0.59; Ta 1.84 1.38 -2.08; Ta -2.72 0.67 -1.39; Ta 2.03 -1.87 1.72; Ta -1.76 2.55 1.00"}, "at_the_top": {"neighbours": {"Si": {"count": 2, "shortest_Å": 2.47, "mean_Å": 2.49}, "Ta": {"count": 11, "shortest_Å": 2.78, "mean_Å": 3.34}}, "charge_e": 0.74, "volume_Å³": 7.4, "moment_μB": 0.0, "atoms_near": "Si 0.05 0.29 -2.45; Si 0.19 0.42 2.47; Ta -2.36 0.61 1.32; Ta 2.44 -0.73 -1.33; Ta 0.71 -2.98 -0.11; Ta 2.31 -1.09 1.77; Ta -2.43 1.47 -1.34; Si 3.01 1.28 0.22; Ta -2.14 -1.22 -2.38; Ta -0.23 -2.18 2.68; Ta 2.06 2.14 -2.01"}, "moving_most_across_the_top": "the guest", "at_the_end": {"neighbours": {"Si": {"count": 2, "shortest_Å": 2.58, "mean_Å": 2.65}, "Ta": {"count": 10, "shortest_Å": 2.74, "mean_Å": 3.15}}, "charge_e": 0.73, "volume_Å³": 7.3, "moment_μB": 0.0}, "jump_Å": 1.66, "neighbours_left_behind": 6, "other_atoms_that_moved_over_1_Å": [], "band": [[0.0, 0.0], [0.4, 0.07], [0.6, 0.11], [0.8, 0.13], [1.0, 0.11], [1.3, 0.07], [1.4, 0.03], [1.7, 0.01]], "moved_with_spin": false, "rise_in_the_cell's_pressure_from_start_to_top_GPa": 0.09, "estimated_change_at_a_relaxed_volume_eV": {"barrier": 0.0}}}], "run_times": ["r²SCAN relaxations and elastic bands in our DFT code, for a hop into a vacancy, 3 runs (99 atoms): 36 to 43 s each on one H200.", "searches for lower electronic states, and single points in r²SCAN, PBEsol and RPBE, in our DFT code, 6 runs (99 to 100 atoms): 44 to 132 s each on one H200.", "a search for paths on the learned potential PET-MAD-S 1.6, 4 runs (99 atoms): 33 to 128 s each on 4 vCPUs (Intel Xeon).", "r²SCAN relaxations and elastic bands in our DFT code, for a hop into a vacancy, 5 runs (99 atoms): 18 to 42 s each on one H100.", "searches for lower electronic states, and single points in r²SCAN, PBEsol and RPBE, in our DFT code, 9 runs (99 to 100 atoms): 50 to 169 s each on one H100.", "r²SCAN relaxations in our DFT code, of a guest on the host's site, 4 runs (100 atoms): 335 to 740 s each on 8 vCPUs (Intel Xeon).", "r²SCAN relaxation of an element's crystal in our DFT code, 2 runs (1 atoms): 8 to 11 s each on 8 vCPUs (AMD EPYC).", "PBEsol relaxation of an element's crystal in our DFT code, 2 runs (1 atoms): 6 to 8 s each on 8 vCPUs (AMD EPYC).", "RPBE relaxation of an element's crystal in our DFT code, 2 runs (1 atoms): 7 to 9 s each on 8 vCPUs (AMD EPYC)."]}